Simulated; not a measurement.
{"material": "Re on AlGaAs₂(001)", "family": "semiconductors under one contact", "design": {"semiconductor": "AlGaAs2", "face": "(001)", "contact": "Re"}, "name": "Re on AlGaAs₂(001)", "semiconductor": "AlGaAs2", "semiconductor_face": "(001)", "contact": "Re", "contact_structure": "hcp", "contact_space_group": "P6_3/mmc", "spin": "none, so any magnetic order is left out", "terminating_element": null, "segregated_element": null, "method": "Periodic cells of alternating semiconductor and contact, each with two interfaces and its own orientation of the contact, which takes the strain. The learned potential PET-MAD chose each cell's endings and arrangement. Our DFT code then relaxed all but the semiconductor's middle in r²SCAN (PAW, 480 eV). A barrier joins r²SCAN's Fermi level to the bulk's HSE06 band edges through the electrostatic potential in that middle, with spin–orbit coupling in the valence edge. It and the interface energy are means of the cell's two interfaces. The interface energy is against the bulk semiconductor and the strained contact, whose strain energy is the learned potential's, at the chemical potentials given, which are in the middle of any range that is left free, and against the pure element for any added atoms. That with no reservoir has each cell at the potentials that favour it least, of those that the two crystals allow with the difference between the two mixed elements held as given. A relaxation has settled once its forces are under 0.12 eV/Å and the next step promises under 0.03 eV, or once they are under 0.35 eV/Å and two steps have gained under 0.03 eV.", "check_against_measurements": {"summary": "The calculated electron barriers were compared with 84 published values, for cleanly laid metals and a few silicides on 16 semiconductors, and their difference between two semiconductors under one contact was 0.42 eV off (root mean square), or 0.38 eV without two partly finished cases. Diamond, SiC, GaN and ZnO were then set aside, as their barriers had been 0.6 to 1.2 eV off in separate checks of changing the contact, and on the other eleven it was 0.30 eV off, against 0.58 eV for predicting none, with barriers that were 0.16 eV too low on average, and nearly 0.4 eV on ZnS, ZnTe and CdTe. The difference between two contacts on one III–V crystal was worse than predicting none, and so was that between two nitrides or other such compounds on Si or Ge. On Ge, counting a later comparison, six of the seven contacts that were calculated under 0.35 eV measure 0.49 to 0.60. The ordered alloys, InAs, GaSb, AlSb, AlP, BP, BAs, BeTe, CdSe, the polar faces of CdS, compound contacts on any of these but Si and Ge, hole barriers, interface energies and the effect of changing the face are unchecked.", "properties": {"electron barrier": {"bar": "missed, with an error in a change of 0.42 eV, against a bar of 0.40 and 1.50 for predicting no change, once two partly finished cases are counted", "least_change_taken_as_resolved": "0.45 eV"}}, "failed": {"a barrier's change between two contacts on one III–V crystal": "an error in a change of 0.22 eV, against a bar of 0.40 and 0.17 for predicting no change", "a barrier's change between two nitrides or other such compounds on Si or Ge": "an error in a change of 0.36 eV, against a bar of 0.40 and 0.26 for predicting no change"}}, "notes": ["arsenic's chemical potential is against its layers as r²SCAN relaxed them, which lie much further apart than in grey arsenic", "every interface is clean and at 0 K; the search lets the outer 3 to 4 Å of each crystal mix, which for a reactive metal can take up most or all of the contact, as that may be only 11 Å thick", "the search is short and can miss the lowest arrangement, and the barriers have no image lowering or band bending", "the k-mesh is shifted to leave out the zone's centre, so states at a band's very edge aren't sampled; a negative barrier means that the Fermi level lies in the band, and its size is rough", "VASP supplied the band edges' small steps from the k-mesh to the true extrema, and the spin–orbit shift", "the two mixed elements' chemical potentials differ as the energies of formation of AlAs and GaAs do, or as nearly as the contact allows", "AlGaAs₂ is an ordered crystal, which stands for the alloy with equal parts", "a parent compound's calculated gap is 0.2 to 0.4 eV too narrow, so this crystal's is probably narrower than the real alloy's"], "caution": "Some of these results are doubtful; see the notes after them.", "electron_barrier_eV": 1.05, "hole_barrier_eV": 0.69, "hse06_band_gap_eV": 1.74, "interface_energy_J_per_m2": 1.6, "interface_energy_with_no_reservoir_J_per_m2": 1.84, "values_are": "means over the cells", "cells_without_a_result": 0, "barrier_standard_error_eV": 0.12, "barrier_standard_error_is": "from the difference between a cell's two interfaces", "chemical_potentials_against_the_elements_eV": {"Al": -0.79, "Ga": -0.45, "As": -0.45, "Re": 0.0}, "cells": [{"contact_face": "(0001)", "contact_strains_percent": [2.9, -1.0], "area_angstrom2": 80.6, "formula": "Al20As45Ga20Re72", "electron_barrier_eV": 1.01, "hole_barrier_eV": 0.73, "interface_energy_J_per_m2": 1.63, "k_mesh": [6, 2, 1], "largest_force_eV_per_angstrom": 0.108, "relaxation_settled": true, "thickest_mixed_layer_angstrom": 0.0, "contact_atoms": 72, "contact_atoms_over_3.6_angstrom_from_the_semiconductors": 48, "structure_from_the_learned_potential": {"lattice_angstrom": [[4.015, 4.015, 0.0], [-12.044, 8.029, 0.0], [-2.783, 4.755, 37.513]], "species": ["Re", "Re", "Re", "Re", "Re", "Re", "Re", "Re", "Re", "Re", "Re", "Re", "Re", "Re", "Re", "Re", "Re", "Re", "Re", "Re", "Re", "Re", "Re", "Re", "As", "As", "As", "As", "As", "Al", "Al", "Al", "Al", "Al", "As", "As", "As", "As", "As", "Ga", "Ga", "Ga", "Ga", "Ga", "As", "As", "As", "As", "As", "Al", "Al", "Al", "Al", "Al", "As", "As", "As", "As", "As", "Ga", "Ga", "Ga", "Ga", "Ga", "As", "As", "As", "As", "As", "Al", "Al", "Al", "Al", "Al", "As", "As", "As", "As", "As", "Ga", "Ga", "Ga", "Ga", "Ga", "As", "As", "As", "As", "As", "Al", "Al", "Al", "Al", "Al", "As", "As", "As", "As", "As", "Ga", "Ga", "Ga", "Ga", "Ga", "As", "As", "As", "As", "As", "Re", "Re", "Re", "Re", "Re", "Re", "Re", "Re", "Re", "Re", "Re", "Re", "Re", "Re", "Re", "Re", "Re", "Re", "Re", "Re", "Re", "Re", "Re", "Re", "Re", "Re", "Re", "Re", "Re", "Re", "Re", "Re", "Re", "Re", "Re", "Re", "Re", "Re", "Re", "Re", "Re", "Re", "Re", "Re", "Re", "Re", "Re", "Re"], "cartesian_positions_angstrom": [[-7.674, 5.45, -15.515], [-6.322, 10.118, -15.478], [-8.323, 8.114, -15.463], [-0.314, 6.117, -15.375], [0.39, 3.419, -15.358], [-2.991, 6.754, -15.382], [-1.615, 1.399, -15.358], [-5.666, 7.426, -15.421], [-4.972, 4.747, -15.358], [-10.998, 8.796, -15.374], [-9.011, 10.805, -15.351], [-2.307, 4.099, -15.316], [-7.843, 9.64, -13.418], [-2.583, 8.34, -13.365], [-1.098, 2.932, -13.291], [0.843, 4.975, -13.309], [-9.817, 7.609, -13.332], [-4.518, 6.303, -13.275], [-5.185, 8.982, -13.313], [-7.227, 6.975, -13.248], [-1.85, 5.671, -13.175], [-3.892, 3.588, -13.064], [3.525, 4.278, -13.07], [1.556, 2.272, -13.08], [-5.775, 7.65, -11.346], [-2.15, 3.92, -11.261], [-10.796, 8.389, -11.241], [1.833, 4.079, -11.209], [-5.584, 3.872, -11.186], [-8.811, 6.352, -11.138], [-1.912, 5.912, -9.839], [-2.001, 2.01, -9.735], [1.973, 2.124, -9.708], [-5.799, 5.856, -9.725], [-7.842, 10.048, -8.772], [-8.021, 6.062, -8.737], [0.021, 5.973, -8.369], [-3.852, 6.005, -8.372], [-0.028, 2.017, -8.351], [-8.058, 8.125, -7.264], [-4.072, 8.114, -7.151], [-8.007, 11.896, -7.143], [-4.016, 3.996, -6.994], [0.018, 3.992, -6.947], [-10.011, 8.015, -5.711], [-2.059, 8.054, -5.677], [-6.072, 8.038, -5.727], [2.065, 4.002, -5.64], [-2.014, 4.012, -5.602], [-6.022, 10.037, -4.256], [-2.007, 6.022, -4.256], [-6.022, 6.022, -4.256], [-10.037, 10.037, -4.256], [-2.007, 2.007, -4.256], [-8.029, 6.022, -2.844], [0.0, 6.022, -2.844], [-4.015, 6.022, -2.844], [-8.029, 10.037, -2.844], [0.0, 2.007, -2.844], [-8.029, 8.029, -1.422], [-4.015, 4.015, -1.422], [-4.015, 8.029, -1.422], [0.0, 0.0, -1.422], [0.0, 4.015, -1.422], [-10.037, 8.029, 0.0], [-2.007, 8.029, 0.0], [-6.022, 8.029, 0.0], [2.007, 4.015, 0.0], [-2.007, 4.015, 0.0], [-6.022, 10.037, 1.411], [-2.007, 6.022, 1.411], [-6.022, 6.022, 1.411], [-10.037, 10.037, 1.411], [-2.007, 2.007, 1.411], [-8.029, 6.022, 2.822], [0.0, 6.022, 2.822], [-4.015, 6.022, 2.822], [-8.029, 10.037, 2.822], [0.0, 2.007, 2.822], [-8.029, 8.029, 4.245], [-4.015, 4.015, 4.245], [-4.015, 8.029, 4.245], [0.0, 0.0, 4.245], [0.0, 4.015, 4.245], [-10.004, 7.972, 5.681], [-2.026, 8.054, 5.714], [-6.014, 7.978, 5.734], [2.002, 4.002, 5.604], [-2.019, 4.066, 5.646], [-2.028, 2.016, 6.932], [1.98, 2.004, 6.981], [-2.162, 6.043, 7.126], [-5.926, 9.982, 7.146], [-5.939, 5.992, 7.256], [0.004, 5.99, 8.311], [-8.046, 10.242, 8.326], [-0.053, 1.999, 8.348], [-7.994, 6.036, 8.738], [-4.008, 6.184, 8.756], [-8.232, 8.296, 9.654], [-3.866, 3.958, 9.694], [0.001, 4.011, 9.682], [3.901, 4.106, 9.868], [-7.725, 5.276, 11.126], [-10.166, 8.451, 11.205], [-1.909, 3.863, 11.224], [-1.626, 7.248, 11.265], [1.879, 3.861, 11.271], [-6.506, 8.279, 11.389], [1.562, 2.122, 13.069], [-1.777, 5.526, 13.097], [-3.772, 3.555, 13.127], [3.617, 4.173, 13.236], [-5.089, 8.869, 13.306], [-7.113, 6.824, 13.283], [-2.456, 8.259, 13.32], [-7.787, 9.536, 13.313], [-1.08, 2.833, 13.327], [0.904, 4.915, 13.316], [-9.772, 7.449, 13.386], [-4.44, 6.202, 13.437], [2.049, 3.707, 15.343], [-1.277, 7.072, 15.378], [-3.278, 5.043, 15.373], [-6.652, 8.387, 15.436], [-9.344, 9.075, 15.39], [-0.647, 4.404, 15.379], [-2.635, 2.396, 15.378], [0.068, 1.697, 15.399], [-7.326, 11.061, 15.413], [-5.972, 5.725, 15.48], [-3.965, 7.733, 15.484], [-8.637, 6.375, 15.525], [1.6, 2.161, 17.66], [-7.776, 9.514, 17.658], [3.598, 4.162, 17.632], [-9.789, 7.518, 17.666], [-7.094, 6.847, 17.734], [-4.413, 6.171, 17.683], [-1.751, 5.518, 17.66], [-5.098, 8.839, 17.717], [-2.41, 8.182, 17.696], [-3.762, 3.508, 17.661], [-1.083, 2.832, 17.621], [0.93, 4.842, 17.602], [-9.309, 9.051, 19.878], [-6.641, 8.4, 19.899], [-7.319, 11.06, 19.87], [-8.655, 6.379, 19.885], [-5.968, 5.718, 19.917], [-3.29, 5.046, 19.869], [-0.621, 4.39, 19.835], [-3.964, 7.727, 19.925], [-1.28, 7.052, 19.87], [-2.639, 2.382, 19.842], [0.037, 1.693, 19.807], [2.056, 3.722, 19.805]]}, "structure_relaxed_in_r2scan": {"lattice_angstrom": [[4.015, 4.015, 0.0], [-12.044, 8.029, 0.0], [-2.819, 4.789, 37.509]], "species": ["Re", "Re", "Re", "Re", "Re", "Re", "Re", "Re", "Re", "Re", "Re", "Re", "Re", "Re", "Re", "Re", "Re", "Re", "Re", "Re", "Re", "Re", "Re", "Re", "As", "As", "As", "As", "As", "Al", "Al", "Al", "Al", "Al", "As", "As", "As", "As", "As", "Ga", "Ga", "Ga", "Ga", "Ga", "As", "As", "As", "As", "As", "Al", "Al", "Al", "Al", "Al", "As", "As", "As", "As", "As", "Ga", "Ga", "Ga", "Ga", "Ga", "As", "As", "As", "As", "As", "Al", "Al", "Al", "Al", "Al", "As", "As", "As", "As", "As", "Ga", "Ga", "Ga", "Ga", "Ga", "As", "As", "As", "As", "As", "Al", "Al", "Al", "Al", "Al", "As", "As", "As", "As", "As", "Ga", "Ga", "Ga", "Ga", "Ga", "As", "As", "As", "As", "As", "Re", "Re", "Re", "Re", "Re", "Re", "Re", "Re", "Re", "Re", "Re", "Re", "Re", "Re", "Re", "Re", "Re", "Re", "Re", "Re", "Re", "Re", "Re", "Re", "Re", "Re", "Re", "Re", "Re", "Re", "Re", "Re", "Re", "Re", "Re", "Re", "Re", "Re", "Re", "Re", "Re", "Re", "Re", "Re", "Re", "Re", "Re", "Re"], "cartesian_positions_angstrom": [[-7.663, 5.43, -15.517], [-6.343, 10.093, -15.464], [-8.329, 8.102, -15.429], [-0.326, 6.078, -15.353], [0.389, 3.393, -15.318], [-2.985, 6.738, -15.352], [-1.63, 1.376, -15.346], [-5.647, 7.384, -15.352], [-4.976, 4.712, -15.315], [-11.01, 8.768, -15.332], [-9.008, 10.789, -15.332], [-2.312, 4.051, -15.266], [-7.889, 9.651, -13.401], [-2.61, 8.31, -13.357], [-1.134, 2.951, -13.292], [0.841, 4.97, -13.302], [-9.849, 7.6, -13.354], [-4.526, 6.278, -13.217], [-5.195, 8.997, -13.331], [-7.251, 6.966, -13.273], [-1.851, 5.708, -13.16], [-3.905, 3.572, -13.074], [3.501, 4.306, -13.094], [1.561, 2.282, -13.051], [-5.826, 7.69, -11.351], [-2.182, 3.955, -11.237], [-10.813, 8.358, -11.226], [1.812, 4.034, -11.19], [-5.56, 3.928, -11.184], [-8.817, 6.39, -11.165], [-1.885, 5.939, -9.835], [-1.971, 1.996, -9.769], [2.01, 2.076, -9.69], [-5.813, 5.913, -9.712], [-7.816, 10.038, -8.737], [-8.034, 6.068, -8.733], [0.053, 5.986, -8.381], [-3.842, 6.03, -8.382], [-0.014, 2.018, -8.357], [-8.048, 8.114, -7.244], [-4.06, 8.125, -7.138], [-8.012, 11.899, -7.136], [-4.005, 4.01, -7.006], [0.019, 3.997, -6.955], [-10.012, 8.016, -5.706], [-2.045, 8.056, -5.678], [-6.065, 8.035, -5.716], [2.059, 4.004, -5.639], [-2.009, 4.014, -5.61], [-6.022, 10.037, -4.256], [-2.007, 6.022, -4.256], [-6.022, 6.022, -4.256], [-10.037, 10.037, -4.256], [-2.007, 2.007, -4.256], [-8.029, 6.022, -2.844], [0.0, 6.022, -2.844], [-4.015, 6.022, -2.844], [-8.029, 10.037, -2.844], [0.0, 2.007, -2.844], [-8.029, 8.029, -1.422], [-4.015, 4.015, -1.422], [-4.015, 8.029, -1.422], [0.0, 0.0, -1.422], [0.0, 4.015, -1.422], [-10.037, 8.029, 0.0], [-2.007, 8.029, 0.0], [-6.022, 8.029, 0.0], [2.007, 4.015, 0.0], [-2.007, 4.015, 0.0], [-6.022, 10.037, 1.411], [-2.007, 6.022, 1.411], [-6.022, 6.022, 1.411], [-10.037, 10.037, 1.411], [-2.007, 2.007, 1.411], [-8.029, 6.022, 2.822], [0.0, 6.022, 2.822], [-4.015, 6.022, 2.822], [-8.029, 10.037, 2.822], [0.0, 2.007, 2.822], [-8.029, 8.029, 4.245], [-4.015, 4.015, 4.245], [-4.015, 8.029, 4.245], [0.0, 0.0, 4.245], [0.0, 4.015, 4.245], [-10.004, 7.983, 5.675], [-2.022, 8.057, 5.704], [-6.015, 7.985, 5.721], [2.005, 4.006, 5.606], [-2.018, 4.064, 5.638], [-2.019, 2.018, 6.94], [2.009, 2.01, 6.991], [-2.163, 6.04, 7.116], [-5.91, 9.994, 7.133], [-5.934, 6.002, 7.241], [0.003, 6.011, 8.313], [-8.013, 10.24, 8.344], [-0.032, 2.024, 8.356], [-7.977, 6.01, 8.736], [-4.006, 6.224, 8.736], [-8.168, 8.262, 9.649], [-3.915, 4.007, 9.678], [0.001, 4.04, 9.695], [3.928, 4.13, 9.863], [-7.688, 5.275, 11.178], [-10.102, 8.452, 11.188], [-1.948, 3.821, 11.217], [-1.629, 7.214, 11.263], [1.919, 3.835, 11.252], [-6.456, 8.263, 11.407], [1.541, 2.11, 13.046], [-1.721, 5.491, 13.126], [-3.736, 3.56, 13.1], [3.659, 4.165, 13.261], [-5.068, 8.846, 13.353], [-7.116, 6.793, 13.298], [-2.447, 8.224, 13.341], [-7.808, 9.539, 13.27], [-1.047, 2.831, 13.327], [0.931, 4.892, 13.308], [-9.794, 7.43, 13.387], [-4.412, 6.16, 13.43], [2.019, 3.69, 15.302], [-1.285, 7.066, 15.337], [-3.277, 5.035, 15.368], [-6.688, 8.385, 15.389], [-9.372, 9.064, 15.35], [-0.65, 4.389, 15.381], [-2.646, 2.389, 15.338], [0.039, 1.68, 15.402], [-7.318, 11.056, 15.416], [-5.968, 5.717, 15.446], [-3.974, 7.7, 15.472], [-8.642, 6.379, 15.524], [1.598, 2.153, 17.718], [-7.803, 9.5, 17.68], [3.593, 4.161, 17.62], [-9.8, 7.502, 17.681], [-7.108, 6.85, 17.772], [-4.438, 6.169, 17.715], [-1.761, 5.527, 17.686], [-5.118, 8.834, 17.732], [-2.424, 8.18, 17.748], [-3.782, 3.506, 17.684], [-1.105, 2.826, 17.645], [0.923, 4.834, 17.63], [-9.342, 9.054, 19.884], [-6.668, 8.412, 19.874], [-7.352, 11.054, 19.829], [-8.68, 6.382, 19.879], [-6.001, 5.71, 19.894], [-3.306, 5.056, 19.84], [-0.648, 4.387, 19.791], [-3.987, 7.735, 19.894], [-1.297, 7.047, 19.851], [-2.658, 2.382, 19.814], [0.015, 1.697, 19.78], [2.038, 3.733, 19.807]]}}, {"contact_face": "(0001)", "contact_strains_percent": [0.8, -3.0], "area_angstrom2": 96.7, "formula": "Al24As51Ga24Re104", "electron_barrier_eV": 1.14, "hole_barrier_eV": 0.6, "interface_energy_J_per_m2": 1.65, "rough_electron_barriers_at_the_semiconductors_upper_and_lower_faces_from_the_field_in_its_middle_eV": [1.32, 0.95], "k_mesh": [4, 2, 1], "largest_force_eV_per_angstrom": 0.115, "relaxation_settled": true, "thickest_mixed_layer_angstrom": 0.2, "contact_atoms": 104, "contact_atoms_over_3.6_angstrom_from_the_semiconductors": 72, "structure_from_the_learned_potential": {"lattice_angstrom": [[-8.029, 0.0, 0.0], [-4.015, -12.044, 0.0], [-4.868, -4.931, 38.536]], "species": ["Re", "Re", "Re", "Re", "Re", "Re", "Re", "Re", "Re", "Re", "Re", "Re", "Re", "Re", "Re", "Re", "Re", "Re", "Re", "Re", "Re", "Re", "Re", "Re", "Re", "Re", "Re", "Re", "Re", "Re", "As", "As", "As", "As", "As", "Al", "Al", "Al", "Al", "Al", "Al", "As", "As", "As", "As", "As", "As", "Ga", "Ga", "Ga", "Ga", "Ga", "Ga", "As", "As", "As", "As", "As", "As", "Al", "Al", "Al", "Al", "Al", "Al", "As", "As", "As", "As", "As", "As", "Ga", "Ga", "Ga", "Ga", "Ga", "Ga", "As", "As", "As", "As", "As", "As", "Al", "Al", "Al", "Al", "Al", "Al", "As", "As", "As", "As", "As", "As", "Ga", "Ga", "Ga", "Ga", "Ga", "Ga", "As", "As", "As", "As", "As", "As", "Al", "Al", "Al", "Al", "Al", "Al", "As", "As", "As", "As", "As", "As", "Ga", "Ga", "Ga", "Ga", "Ga", "Ga", "As", "As", "As", "Re", "Re", "Re", "Re", "Re", "Re", "Re", "Re", "As", "Re", "Re", "Re", "Re", "Re", "Re", "Re", "Re", "Re", "Re", "Re", "Re", "Re", "Re", "Re", "Re", "Re", "Re", "Re", "Re", "Re", "Re", "Re", "Re", "Re", "Re", "Re", "Re", "Re", "Re", "Re", "Re", "Re", "Re", "Re", "Re", "Re", "Re", "Re", "Re", "Re", "Re", "Re", "Re", "Re", "Re", "Re", "Re", "Re", "Re", "Re", "Re", "Re", "Re", "Re", "Re", "Re", "Re", "Re", "Re", "Re", "Re", "Re", "Re", "Re", "Re"], "cartesian_positions_angstrom": [[-7.858, -5.515, -15.074], [-3.838, -7.899, -15.052], [-2.525, -5.444, -15.028], [-5.154, -5.45, -15.023], [-1.174, -3.045, -15.002], [-7.832, -10.286, -14.993], [-6.498, -3.059, -14.979], [-5.191, -10.282, -14.972], [-9.171, -7.9, -14.986], [-7.83, -0.63, -14.961], [-6.528, -7.888, -14.973], [-5.187, -0.667, -14.951], [-2.485, -0.655, -14.948], [-10.508, -10.322, -14.938], [-3.827, -3.055, -14.872], [-7.86, -2.229, -12.93], [-2.518, -7.06, -12.939], [-6.538, -4.667, -12.929], [-9.182, -4.656, -12.934], [-3.823, -9.455, -12.91], [-5.158, -7.065, -12.92], [-7.906, -11.842, -12.836], [-5.078, -11.793, -12.777], [-9.178, -9.499, -12.758], [-5.193, -2.287, -12.731], [-6.494, -9.438, -12.743], [-2.475, -2.238, -12.664], [-7.866, -7.077, -12.62], [-3.86, -4.638, -12.579], [-10.517, -11.899, -12.538], [-2.535, -0.357, -10.896], [-9.544, -7.904, -10.827], [-2.173, -4.005, -10.804], [-6.218, -7.704, -10.739], [-5.561, -3.951, -10.73], [-3.814, -6.44, -10.709], [-7.885, -5.399, -10.675], [-6.115, -1.4, -10.351], [-9.964, -10.503, -10.312], [-6.01, -10.103, -10.059], [-2.156, -2.106, -9.351], [-3.916, -10.06, -8.73], [-8.058, -10.161, -8.619], [-7.921, -1.976, -8.566], [-4.326, -1.928, -8.402], [-8.693, -5.989, -8.37], [-3.26, -6.032, -8.352], [-8.078, -8.144, -7.177], [-3.986, -11.988, -7.154], [-3.898, -8.138, -7.145], [-4.039, -3.98, -7.087], [-8.077, -3.959, -7.07], [-8.02, -11.999, -7.015], [-9.999, -8.073, -5.637], [-2.042, -3.966, -5.635], [-5.999, -8.023, -5.79], [-6.052, -4.059, -5.687], [-10.056, -12.021, -5.65], [-5.974, -12.036, -5.676], [-10.037, -10.037, -4.256], [-2.007, -6.022, -4.256], [-6.022, -10.037, -4.256], [-6.022, -6.022, -4.256], [-6.022, -2.007, -4.256], [-2.007, -2.007, -4.256], [-8.029, -10.037, -2.844], [-8.029, -6.022, -2.844], [-4.015, -10.037, -2.844], [-4.015, -6.022, -2.844], [-4.015, -2.007, -2.844], [-8.029, -2.007, -2.844], [-8.029, -8.029, -1.422], [-8.029, -4.015, -1.422], [-4.015, -8.029, -1.422], [-4.015, -4.015, -1.422], [-8.029, -12.044, -1.422], [0.0, 0.0, -1.422], [-10.037, -8.029, 0.0], [-2.007, -4.015, 0.0], [-6.022, -8.029, 0.0], [-6.022, -4.015, 0.0], [-10.037, -12.044, 0.0], [-6.022, -12.044, 0.0], [-10.037, -10.037, 1.411], [-2.007, -6.022, 1.411], [-6.022, -10.037, 1.411], [-6.022, -6.022, 1.411], [-6.022, -2.007, 1.411], [-2.007, -2.007, 1.411], [-8.029, -10.037, 2.822], [-8.029, -6.022, 2.822], [-4.015, -10.037, 2.822], [-4.015, -6.022, 2.822], [-4.015, -2.007, 2.822], [-8.029, -2.007, 2.822], [-8.029, -8.029, 4.245], [-8.029, -4.015, 4.245], [-4.015, -8.029, 4.245], [-4.015, -4.015, 4.245], [-8.029, -12.044, 4.245], [0.0, 0.0, 4.245], [-10.038, -7.977, 5.648], [-2.009, -3.875, 5.656], [-6.02, -8.165, 5.649], [-6.019, -4.074, 5.634], [-10.039, -12.041, 5.646], [-6.02, -12.054, 5.792], [-2.005, -5.886, 6.96], [-6.004, -6.155, 6.958], [-6.029, -2.045, 6.998], [-10.047, -10.005, 7.026], [-6.02, -10.056, 7.268], [-2.005, -1.999, 7.307], [-8.012, -5.978, 8.291], [-4.007, -6.03, 8.327], [-8.164, -9.99, 8.562], [-4.194, -2.119, 8.586], [-7.853, -2.07, 8.602], [-3.884, -9.976, 8.605], [-8.598, -7.752, 9.861], [-4.627, -0.022, 9.93], [-3.396, -7.806, 9.933], [-7.404, -4.229, 9.941], [-11.442, -12.006, 9.978], [-4.651, -4.271, 9.951], [-2.013, -3.932, 10.371], [-2.023, -0.585, 10.421], [-6.014, -8.147, 10.478], [-10.019, -7.268, 12.185], [-6.034, -4.704, 12.186], [-10.04, -11.961, 12.225], [-2.024, -2.313, 12.275], [-3.35, -4.789, 12.322], [-8.695, -4.768, 12.322], [-4.665, -7.139, 12.338], [-7.413, -7.153, 12.343], [-8.719, -9.616, 12.364], [-7.412, -11.895, 12.384], [-4.681, -11.946, 12.398], [-7.371, -2.301, 12.421], [-4.68, -2.314, 12.431], [-3.356, -9.624, 12.45], [-6.051, -9.647, 12.454], [-2.009, -5.626, 14.466], [-6.029, -3.19, 14.478], [-8.715, -3.179, 14.481], [-6.03, -7.982, 14.497], [-3.34, -7.987, 14.499], [-3.344, -3.191, 14.49], [-7.346, -5.574, 14.517], [-4.702, -5.574, 14.53], [-7.35, -0.759, 14.542], [-2.026, -0.77, 14.545], [-4.706, -0.77, 14.554], [-4.686, -10.391, 14.582], [-10.04, -10.421, 14.601], [-8.709, -7.994, 14.608], [-7.375, -10.402, 14.681], [-4.688, -7.179, 16.786], [-7.361, -7.17, 16.778], [-6.026, -9.576, 16.822], [-10.048, -7.17, 16.792], [-8.714, -9.576, 16.825], [-7.368, -12.014, 16.811], [-3.348, -9.578, 16.798], [-10.043, -11.997, 16.82], [-4.69, -2.376, 16.772], [-4.694, -12.006, 16.8], [-7.37, -2.377, 16.77], [-6.028, -4.77, 16.805], [-2.011, -2.378, 16.792], [-8.708, -4.778, 16.762], [-3.345, -4.779, 16.773], [-4.688, -5.586, 19.035], [-7.369, -5.58, 19.044], [-6.03, -7.981, 19.06], [-2.007, -5.585, 19.047], [-8.703, -7.977, 19.039], [-7.367, -10.41, 19.048], [-3.35, -7.987, 19.05], [-10.046, -10.408, 19.057], [-4.691, -0.782, 19.064], [-4.689, -10.406, 19.04], [-7.366, -0.784, 19.02], [-6.026, -3.178, 19.039], [-2.014, -0.785, 19.037], [-8.703, -3.189, 19.04], [-3.352, -3.183, 19.026], [-4.687, -7.173, 21.304], [-7.38, -7.175, 21.299], [-6.031, -9.584, 21.278], [-10.028, -7.176, 21.311], [-8.706, -9.562, 21.253], [-7.356, -11.996, 21.285], [-3.352, -9.583, 21.28], [-10.056, -11.996, 21.283], [-4.681, -2.389, 21.291], [-4.69, -12.017, 21.246], [-7.364, -2.366, 21.276], [-6.027, -4.78, 21.298], [-2.02, -2.377, 21.298], [-8.705, -4.776, 21.336], [-3.346, -4.78, 21.265]]}, "structure_relaxed_in_r2scan": {"lattice_angstrom": [[-8.029, 0.0, 0.0], [-4.015, -12.044, 0.0], [-4.86, -4.913, 38.585]], "species": ["Re", "Re", "Re", "Re", "Re", "Re", "Re", "Re", "Re", "Re", "Re", "Re", "Re", "Re", "Re", "Re", "Re", "Re", "Re", "Re", "Re", "Re", "Re", "Re", "Re", "Re", "Re", "Re", "Re", "Re", "As", "As", "As", "As", "As", "Al", "Al", "Al", "Al", "Al", "Al", "As", "As", "As", "As", "As", "As", "Ga", "Ga", "Ga", "Ga", "Ga", "Ga", "As", "As", "As", "As", "As", "As", "Al", "Al", "Al", "Al", "Al", "Al", "As", "As", "As", "As", "As", "As", "Ga", "Ga", "Ga", "Ga", "Ga", "Ga", "As", "As", "As", "As", "As", "As", "Al", "Al", "Al", "Al", "Al", "Al", "As", "As", "As", "As", "As", "As", "Ga", "Ga", "Ga", "Ga", "Ga", "Ga", "As", "As", "As", "As", "As", "As", "Al", "Al", "Al", "Al", "Al", "Al", "As", "As", "As", "As", "As", "As", "Ga", "Ga", "Ga", "Ga", "Ga", "Ga", "As", "As", "As", "Re", "Re", "Re", "Re", "Re", "Re", "Re", "Re", "As", "Re", "Re", "Re", "Re", "Re", "Re", "Re", "Re", "Re", "Re", "Re", "Re", "Re", "Re", "Re", "Re", "Re", "Re", "Re", "Re", "Re", "Re", "Re", "Re", "Re", "Re", "Re", "Re", "Re", "Re", "Re", "Re", "Re", "Re", "Re", "Re", "Re", "Re", "Re", "Re", "Re", "Re", "Re", "Re", "Re", "Re", "Re", "Re", "Re", "Re", "Re", "Re", "Re", "Re", "Re", "Re", "Re", "Re", "Re", "Re", "Re", "Re", "Re", "Re", "Re", "Re"], "cartesian_positions_angstrom": [[-7.858, -5.541, -15.09], [-3.844, -7.952, -15.1], [-2.538, -5.479, -15.047], [-5.152, -5.475, -15.036], [-1.168, -3.064, -15.036], [-7.837, -10.297, -15.041], [-6.506, -3.097, -15.024], [-5.201, -10.321, -14.986], [-9.182, -7.916, -14.991], [-7.83, -0.676, -14.975], [-6.534, -7.904, -14.953], [-5.197, -0.692, -14.991], [-2.494, -0.671, -14.968], [-10.523, -10.352, -14.928], [-3.829, -3.08, -14.91], [-7.868, -2.238, -12.936], [-2.538, -7.097, -12.972], [-6.536, -4.687, -12.974], [-9.21, -4.676, -13.003], [-3.833, -9.496, -12.926], [-5.149, -7.094, -12.949], [-7.926, -11.873, -12.898], [-5.065, -11.843, -12.826], [-9.188, -9.529, -12.818], [-5.208, -2.33, -12.825], [-6.5, -9.49, -12.784], [-2.466, -2.245, -12.744], [-7.863, -7.057, -12.69], [-3.868, -4.654, -12.593], [-10.51, -11.92, -12.524], [-2.571, -0.329, -10.926], [-9.53, -7.917, -10.853], [-2.172, -3.992, -10.839], [-6.233, -7.704, -10.758], [-5.576, -3.994, -10.732], [-3.814, -6.458, -10.719], [-7.906, -5.393, -10.7], [-6.076, -1.431, -10.361], [-9.965, -10.49, -10.314], [-6.011, -10.094, -10.04], [-2.118, -2.082, -9.375], [-3.908, -10.047, -8.714], [-8.065, -10.154, -8.609], [-7.894, -1.972, -8.557], [-4.296, -1.91, -8.408], [-8.688, -5.978, -8.376], [-3.246, -6.023, -8.358], [-8.075, -8.131, -7.175], [-3.988, -11.985, -7.154], [-3.895, -8.12, -7.134], [-4.038, -3.972, -7.094], [-8.083, -3.957, -7.059], [-8.02, -11.993, -7.004], [-9.995, -8.069, -5.632], [-2.048, -3.964, -5.632], [-5.999, -8.017, -5.781], [-6.049, -4.055, -5.687], [-10.06, -12.023, -5.65], [-5.973, -12.033, -5.672], [-10.037, -10.037, -4.256], [-2.007, -6.022, -4.256], [-6.022, -10.037, -4.256], [-6.022, -6.022, -4.256], [-6.022, -2.007, -4.256], [-2.007, -2.007, -4.256], [-8.029, -10.037, -2.844], [-8.029, -6.022, -2.844], [-4.015, -10.037, -2.844], [-4.015, -6.022, -2.844], [-4.015, -2.007, -2.844], [-8.029, -2.007, -2.844], [-8.029, -8.029, -1.422], [-8.029, -4.015, -1.422], [-4.015, -8.029, -1.422], [-4.015, -4.015, -1.422], [-8.029, -12.044, -1.422], [0.0, 0.0, -1.422], [-10.037, -8.029, 0.0], [-2.007, -4.015, 0.0], [-6.022, -8.029, 0.0], [-6.022, -4.015, 0.0], [-10.037, -12.044, 0.0], [-6.022, -12.044, 0.0], [-10.037, -10.037, 1.411], [-2.007, -6.022, 1.411], [-6.022, -10.037, 1.411], [-6.022, -6.022, 1.411], [-6.022, -2.007, 1.411], [-2.007, -2.007, 1.411], [-8.029, -10.037, 2.822], [-8.029, -6.022, 2.822], [-4.015, -10.037, 2.822], [-4.015, -6.022, 2.822], [-4.015, -2.007, 2.822], [-8.029, -2.007, 2.822], [-8.029, -8.029, 4.245], [-8.029, -4.015, 4.245], [-4.015, -8.029, 4.245], [-4.015, -4.015, 4.245], [-8.029, -12.044, 4.245], [0.0, 0.0, 4.245], [-10.035, -7.984, 5.645], [-2.008, -3.892, 5.64], [-6.023, -8.155, 5.642], [-6.019, -4.062, 5.626], [-10.037, -12.032, 5.648], [-6.022, -12.048, 5.777], [-2.002, -5.898, 6.97], [-5.997, -6.14, 6.954], [-6.028, -2.039, 6.996], [-10.029, -9.999, 7.045], [-6.038, -10.045, 7.261], [-2.002, -2.009, 7.264], [-7.996, -5.954, 8.299], [-4.009, -6.024, 8.338], [-8.159, -9.959, 8.61], [-4.173, -2.104, 8.554], [-7.868, -2.05, 8.576], [-3.896, -9.957, 8.587], [-8.57, -7.717, 9.886], [-4.609, -0.029, 9.927], [-3.438, -7.815, 9.945], [-7.43, -4.184, 9.963], [-11.464, -11.989, 9.962], [-4.613, -4.239, 9.964], [-2.014, -3.915, 10.382], [-2.029, -0.604, 10.46], [-6.015, -8.123, 10.543], [-10.036, -7.263, 12.159], [-6.035, -4.728, 12.209], [-10.046, -12.018, 12.212], [-2.025, -2.327, 12.344], [-3.363, -4.77, 12.355], [-8.685, -4.758, 12.345], [-4.63, -7.126, 12.409], [-7.44, -7.144, 12.42], [-8.716, -9.629, 12.409], [-7.42, -11.941, 12.425], [-4.64, -11.974, 12.417], [-7.368, -2.326, 12.426], [-4.683, -2.349, 12.459], [-3.359, -9.633, 12.455], [-6.029, -9.675, 12.462], [-2.008, -5.614, 14.48], [-6.03, -3.224, 14.472], [-8.718, -3.19, 14.509], [-6.031, -8.008, 14.524], [-3.339, -8.024, 14.525], [-3.342, -3.212, 14.544], [-7.338, -5.574, 14.547], [-4.708, -5.6, 14.564], [-7.357, -0.782, 14.565], [-2.018, -0.785, 14.541], [-4.705, -0.804, 14.57], [-4.675, -10.408, 14.575], [-10.031, -10.454, 14.581], [-8.736, -7.975, 14.632], [-7.36, -10.422, 14.685], [-4.689, -7.185, 16.798], [-7.359, -7.178, 16.778], [-6.03, -9.592, 16.828], [-10.046, -7.159, 16.802], [-8.716, -9.566, 16.852], [-7.37, -12.014, 16.811], [-3.352, -9.58, 16.784], [-10.036, -11.989, 16.831], [-4.695, -2.372, 16.789], [-4.693, -12.009, 16.831], [-7.362, -2.369, 16.798], [-6.033, -4.77, 16.829], [-2.006, -2.365, 16.836], [-8.712, -4.771, 16.791], [-3.347, -4.778, 16.81], [-4.69, -5.588, 19.056], [-7.373, -5.584, 19.065], [-6.041, -8.0, 19.084], [-2.012, -5.586, 19.073], [-8.71, -7.986, 19.048], [-7.369, -10.414, 19.06], [-3.358, -7.993, 19.065], [-10.057, -10.403, 19.069], [-4.691, -0.784, 19.101], [-4.692, -10.416, 19.074], [-7.367, -0.78, 19.018], [-6.035, -3.18, 19.079], [-2.019, -0.776, 19.059], [-8.708, -3.185, 19.082], [-3.354, -3.187, 19.034], [-4.687, -7.159, 21.292], [-7.377, -7.177, 21.289], [-6.027, -9.573, 21.291], [-10.032, -7.175, 21.308], [-8.705, -9.572, 21.211], [-7.353, -11.983, 21.3], [-3.356, -9.572, 21.296], [-10.052, -11.982, 21.288], [-4.685, -2.385, 21.302], [-4.687, -12.014, 21.243], [-7.359, -2.352, 21.293], [-6.035, -4.779, 21.294], [-2.024, -2.37, 21.296], [-8.709, -4.772, 21.332], [-3.347, -4.771, 21.253]]}}, {"contact_face": "(10-10)", "contact_strains_percent": [2.9, -4.5], "area_angstrom2": 48.4, "formula": "Al12As29Ga12Re48", "electron_barrier_eV": 0.99, "hole_barrier_eV": 0.75, "interface_energy_J_per_m2": 1.54, "rough_electron_barriers_at_the_semiconductors_upper_and_lower_faces_from_the_field_in_its_middle_eV": [1.29, 0.69], "k_mesh": [6, 4, 1], "largest_force_eV_per_angstrom": 0.094, "relaxation_settled": true, "thickest_mixed_layer_angstrom": 0.0, "contact_atoms": 48, "contact_atoms_over_3.6_angstrom_from_the_semiconductors": 32, "structure_from_the_learned_potential": {"lattice_angstrom": [[4.015, 4.015, 0.0], [-8.029, 4.015, 0.0], [-4.911, 0.025, 38.593]], "species": ["Re", "Re", "Re", "Re", "Re", "Re", "Re", "Re", "Re", "Re", "Re", "Re", "Re", "Re", "Re", "Re", "As", "As", "As", "As", "Al", "Al", "Al", "As", "As", "As", "Ga", "Ga", "Ga", "As", "As", "As", "Al", "Al", "Al", "As", "As", "As", "Ga", "Ga", "Ga", "As", "As", "As", "Al", "Al", "Al", "As", "As", "As", "Ga", "Ga", "Ga", "As", "As", "As", "Al", "Al", "Al", "As", "As", "As", "Ga", "Ga", "Ga", "As", "As", "As", "As", "Re", "Re", "Re", "Re", "Re", "Re", "Re", "Re", "Re", "Re", "Re", "Re", "Re", "Re", "Re", "Re", "Re", "Re", "Re", "Re", "Re", "Re", "Re", "Re", "Re", "Re", "Re", "Re", "Re", "Re", "Re", "Re"], "cartesian_positions_angstrom": [[1.342, 3.087, -16.096], [-0.651, 1.09, -16.088], [-3.667, 4.093, -16.033], [-1.659, 6.105, -16.032], [-4.162, 6.597, -15.311], [0.848, 5.599, -15.305], [-6.181, 4.606, -15.283], [-1.164, 3.599, -15.268], [2.357, 4.068, -13.754], [0.346, 2.099, -13.718], [-4.664, 3.081, -13.674], [-2.664, 5.092, -13.63], [-7.192, 3.618, -12.945], [-5.175, 5.598, -12.941], [-2.163, 2.559, -12.925], [-0.149, 4.608, -12.892], [-0.702, 1.042, -11.559], [1.385, 3.152, -11.532], [-1.877, 4.265, -11.145], [-5.523, 3.935, -11.055], [-3.476, 6.059, -10.905], [-3.739, 2.188, -10.825], [1.795, 1.812, -9.432], [-0.393, 1.996, -8.509], [-4.018, 6.106, -8.495], [-0.197, 5.968, -8.486], [-3.945, 3.968, -7.18], [0.032, 3.977, -7.124], [0.008, 0.097, -7.042], [-5.966, 4.024, -5.681], [2.005, 4.002, -5.636], [-1.988, 4.02, -5.666], [-2.007, 6.022, -4.256], [2.007, 2.007, -4.256], [-2.007, 2.007, -4.256], [0.0, 6.022, -2.844], [-4.015, 6.022, -2.844], [0.0, 2.007, -2.844], [-4.015, 4.015, -1.422], [0.0, 0.0, -1.422], [0.0, 4.015, -1.422], [-6.022, 4.015, 0.0], [2.007, 4.015, 0.0], [-2.007, 4.015, 0.0], [-2.007, 6.022, 1.411], [2.007, 2.007, 1.411], [-2.007, 2.007, 1.411], [0.0, 6.022, 2.822], [-4.015, 6.022, 2.822], [0.0, 2.007, 2.822], [-4.015, 4.015, 4.245], [0.0, 0.0, 4.245], [0.0, 4.015, 4.245], [-6.002, 4.023, 5.646], [1.998, 3.996, 5.661], [-2.019, 3.967, 5.692], [-2.092, 6.03, 7.043], [-5.987, 6.011, 7.109], [-1.975, 1.936, 7.154], [0.037, 2.202, 8.444], [-4.005, 6.448, 8.482], [-0.069, 5.984, 8.492], [-3.813, 4.231, 9.303], [-0.151, 1.729, 10.79], [0.006, 5.429, 10.893], [-1.955, 3.507, 11.044], [1.813, 3.816, 11.136], [-5.117, 4.579, 11.53], [-3.005, 6.702, 11.562], [1.452, 2.112, 12.9], [3.494, 4.138, 12.926], [-1.58, 5.14, 12.944], [-3.556, 3.13, 12.96], [0.965, 4.624, 13.65], [-1.039, 2.616, 13.688], [-4.068, 5.639, 13.717], [-6.043, 3.621, 13.763], [2.458, 3.127, 15.278], [-2.565, 4.13, 15.289], [0.457, 1.116, 15.309], [-0.543, 6.124, 15.316], [-2.05, 1.616, 16.038], [-0.048, 3.62, 16.039], [-3.063, 6.63, 16.096], [-5.059, 4.636, 16.101], [-3.557, 3.116, 17.706], [1.454, 2.122, 17.707], [-1.552, 5.123, 17.705], [3.459, 4.127, 17.704], [-1.051, 2.616, 18.477], [-4.063, 5.628, 18.5], [0.957, 4.623, 18.48], [-6.071, 3.622, 18.494], [-2.556, 4.121, 20.107], [2.46, 3.12, 20.119], [-0.55, 6.129, 20.102], [0.453, 1.112, 20.117], [-0.043, 3.616, 20.89], [-3.061, 6.636, 20.9], [-2.051, 1.606, 20.89], [-5.074, 4.626, 20.897]]}, "structure_relaxed_in_r2scan": {"lattice_angstrom": [[4.015, 4.015, 0.0], [-8.029, 4.015, 0.0], [-4.92, 0.105, 38.69]], "species": ["Re", "Re", "Re", "Re", "Re", "Re", "Re", "Re", "Re", "Re", "Re", "Re", "Re", "Re", "Re", "Re", "As", "As", "As", "As", "Al", "Al", "Al", "As", "As", "As", "Ga", "Ga", "Ga", "As", "As", "As", "Al", "Al", "Al", "As", "As", "As", "Ga", "Ga", "Ga", "As", "As", "As", "Al", "Al", "Al", "As", "As", "As", "Ga", "Ga", "Ga", "As", "As", "As", "Al", "Al", "Al", "As", "As", "As", "Ga", "Ga", "Ga", "As", "As", "As", "As", "Re", "Re", "Re", "Re", "Re", "Re", "Re", "Re", "Re", "Re", "Re", "Re", "Re", "Re", "Re", "Re", "Re", "Re", "Re", "Re", "Re", "Re", "Re", "Re", "Re", "Re", "Re", "Re", "Re", "Re", "Re", "Re"], "cartesian_positions_angstrom": [[1.354, 3.038, -16.197], [-0.642, 1.038, -16.19], [-3.657, 4.049, -16.143], [-1.661, 6.049, -16.145], [-4.155, 6.545, -15.404], [0.852, 5.562, -15.384], [-6.165, 4.54, -15.4], [-1.161, 3.558, -15.379], [2.383, 4.037, -13.859], [0.367, 2.03, -13.827], [-4.663, 3.036, -13.809], [-2.649, 5.036, -13.762], [-7.19, 3.565, -13.048], [-5.176, 5.551, -13.018], [-2.123, 2.503, -13.035], [-0.127, 4.533, -13.011], [-0.741, 0.942, -11.559], [1.42, 3.155, -11.58], [-1.901, 4.277, -11.253], [-5.574, 3.861, -11.067], [-3.565, 6.026, -10.986], [-3.729, 2.152, -10.992], [1.513, 1.662, -9.629], [-0.543, 2.03, -8.305], [-4.302, 6.106, -8.574], [0.811, 5.984, -8.537], [-3.924, 4.034, -7.242], [0.03, 4.068, -7.055], [-0.068, -0.003, -7.012], [-5.971, 3.993, -5.751], [1.978, 3.984, -5.59], [-2.013, 4.078, -5.676], [-2.007, 6.022, -4.256], [2.007, 2.007, -4.256], [-2.007, 2.007, -4.256], [0.0, 6.022, -2.844], [-4.015, 6.022, -2.844], [0.0, 2.007, -2.844], [-4.015, 4.015, -1.422], [0.0, 0.0, -1.422], [0.0, 4.015, -1.422], [-6.022, 4.015, 0.0], [2.007, 4.015, 0.0], [-2.007, 4.015, 0.0], [-2.007, 6.022, 1.411], [2.007, 2.007, 1.411], [-2.007, 2.007, 1.411], [0.0, 6.022, 2.822], [-4.015, 6.022, 2.822], [0.0, 2.007, 2.822], [-4.015, 4.015, 4.245], [0.0, 0.0, 4.245], [0.0, 4.015, 4.245], [-5.997, 4.045, 5.628], [1.983, 4.003, 5.656], [-2.011, 3.977, 5.706], [-2.086, 6.062, 7.028], [-6.004, 6.022, 7.108], [-1.973, 1.935, 7.156], [0.047, 1.437, 8.465], [-4.009, 6.483, 8.476], [-0.076, 5.963, 8.464], [-3.716, 4.209, 9.301], [-0.147, 1.788, 10.866], [-0.007, 5.51, 10.9], [-1.94, 3.538, 10.998], [1.772, 3.875, 11.158], [-5.19, 4.556, 11.459], [-2.972, 6.784, 11.467], [1.48, 2.115, 12.902], [3.498, 4.136, 12.924], [-1.589, 5.176, 12.914], [-3.575, 3.161, 12.915], [0.968, 4.643, 13.671], [-1.049, 2.643, 13.695], [-4.058, 5.656, 13.73], [-6.046, 3.639, 13.736], [2.447, 3.158, 15.272], [-2.548, 4.138, 15.278], [0.449, 1.152, 15.285], [-0.542, 6.144, 15.292], [-2.059, 1.639, 16.04], [-0.048, 3.65, 16.041], [-3.064, 6.655, 16.089], [-5.065, 4.649, 16.086], [-3.559, 3.158, 17.699], [1.461, 2.143, 17.704], [-1.556, 5.158, 17.698], [3.464, 4.148, 17.701], [-1.05, 2.649, 18.451], [-4.075, 5.653, 18.479], [0.958, 4.656, 18.462], [-6.078, 3.649, 18.485], [-2.551, 4.159, 20.102], [2.455, 3.151, 20.124], [-0.543, 6.164, 20.1], [0.446, 1.137, 20.128], [-0.047, 3.65, 20.873], [-3.059, 6.662, 20.894], [-2.053, 1.647, 20.873], [-5.07, 4.653, 20.891]]}}], "notes_on_the_results": {"notes": ["in cells 1 and 3 the two interfaces together are rich in the semiconductor's anions, as the search could choose among a face's endings and add atoms; a real contact with fewer to draw on could have another barrier", "the search could add or remove atoms at the chemical potentials given, as if from a reservoir, and the interface energy includes what that gained; had the two crystals been their only source, with pure elements left over or the alloy's proportions shifted, the same cells would give 1.84 J/m², or less if those elements reacted in turn", "along (001) this ordered alloy is a stack of pure planes, and the search tried only three of each face's four endings, so which parent compound's layer meets the contact, and a surplus of up to a plane, may come from that limit or from only a slight preference"]}, "run_times": ["structure search with the learned potential PET-MAD, 6 runs (101 to 203 atoms): 306 to 1,594 s each on 16 vCPUs (AMD EPYC, Intel Xeon).", "r²SCAN relaxation in our DFT code, 2 runs (101 to 157 atoms): 323 to 370 s each on 16 vCPUs (AMD EPYC, Intel Xeon).", "r²SCAN single point in our DFT code (157 atoms): 261 s on 60 vCPUs (AMD EPYC).", "r²SCAN relaxation in our DFT code (203 atoms): 333 s on 60 vCPUs (AMD EPYC).", "r²SCAN single point in our DFT code (203 atoms): 159 s on 60 vCPUs (AMD EPYC).", "r²SCAN single point in our DFT code (101 atoms): 298 s on 16 vCPUs (Intel Xeon)."]}